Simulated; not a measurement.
{"series": "SiH3OCH(CH3)2* → CH3CH(CH3)O* + SiH3*, on the clean faces of conductors", "what_changes": "the face", "about": "These values are gathered from the members' own records, and the series may have further members that aren't given here. A pair of members is compared in the methods that have both. The methods disagree on it if two put it in opposite orders, each by more than any stated margin, and it's otherwise too close to tell if one is within that margin. Signs are counted likewise. A percentage is null where the mean size is within the margin. Agreement between methods doesn't show that they're right.", "quantities": [{"quantity": "the reaction's energy, in eV", "methods_and_checks": ["Plane-wave PAW DFT. rev-vdW-DF2 made the structures and vibrations, from starts that learned potentials proposed, and r²SCAN+rVV10, optB88-vdW and RPBE are single points on those structures. optB88-vdW is close kin to rev-vdW-DF2, so their agreement shows little, and RPBE has no dispersion, so it binds large fragments too weakly. A star marks what is adsorbed. Each fragment is alone in its cell on a clean face, where a film that grows is crowded and rough. Energies are electronic, with no zero-point energy unless they say so. Against 9 binding energies of H, O and small molecules on Ru, Rh and Ir, derived from measurements, the mean absolute error was 0.33 eV (29% of the mean size) in rev-vdW-DF2, 0.49 (43%) in r²SCAN+rVV10, 0.33 (29%) in optB88-vdW and 0.29 (25%) in RPBE. In rev-vdW-DF2, all of them were too strong. RPBE's error is mostly that of NH₃ and two alkanes, which it binds too weakly or not at all. In rev-vdW-DF2, 7 differences between them of over 0.2 eV (0.61 on average) were 25% off, and 100% had the right sign. So rev-vdW-DF2 missed our pass mark (0.2 eV and 25%, with differences under 50% off and 85% right in sign). Trends between faces are barely tested. No measured case had a halogen, a precursor or a large ligand, or was on Mo or a compound."], "members": [{"member": "C49-TiSi₂(021)", "note": "SiH3OCH(CH3)2* is taken as it lands from the gas, with no full bond from its Si to the slab. A form with one may be much lower, and may be the one in which it lands on another face.", "rev-vdW-DF2": -1.37, "r²SCAN+rVV10": -1.53, "optB88-vdW": -1.28, "RPBE": -1.01}, {"member": "C54-TiSi₂(111)", "note": "SiH3OCH(CH3)2* is taken as it lands from the gas, with no full bond from its Si to the slab. A form with one may be much lower, and may be the one in which it lands on another face.", "rev-vdW-DF2": -0.16, "r²SCAN+rVV10": -0.17, "optB88-vdW": -0.11, "RPBE": -0.05}, {"member": "C54-TiSi₂(131)", "rev-vdW-DF2": -0.8, "r²SCAN+rVV10": -0.84, "optB88-vdW": -0.78, "RPBE": -1.02}, {"member": "Ti₅Si₃(0001)", "note": "SiH3OCH(CH3)2* has no spin in r²SCAN+rVV10, which would make the slab a stronger magnet. Its energy includes rev-vdW-DF2's change with spin less the clean slab's, of -0.02 eV. SiH3OCH(CH3)2* had the program's warning on its electronic state: unconfirmed state. CH3CH(CH3)O* has no spin in r²SCAN+rVV10, which would make the slab a stronger magnet. Its energy includes rev-vdW-DF2's change with spin less the clean slab's, of -0.03 eV. CH3CH(CH3)O* had the program's warning on its electronic state: unconfirmed state. SiH3* has no spin in r²SCAN+rVV10, which would make the slab a stronger magnet. Its energy includes rev-vdW-DF2's change with spin less the clean slab's, of -0.02 eV. SiH3* had the program's warning on its electronic state: unconfirmed state.", "rev-vdW-DF2": -1.29, "r²SCAN+rVV10": -1.31, "optB88-vdW": -1.24, "RPBE": -0.92}]}, {"quantity": "the barrier, as the rise from the reactants to the highest of them, the top and the products, in eV"}]}